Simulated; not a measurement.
{"formula": "Y2ZnPtO6", "space_group": "P2_1/c", "property": "band gap", "method": {"name": "HSE06, without phonons or spin–orbit coupling, but for the values that name the coupling", "program": "dft", "known_error": "We have no test on such crystals, and in our tests on nine compounds of Pd, Pt or Ir without moments, none an oxide, fluoride or chloride, HSE06 missed the measured gap by 0.3 eV on average, either way."}, "notes": ["If this gap lies between the filled and the empty d levels of Pt, excitations within that shell can absorb light far below it.", "The change that spin–orbit coupling makes to the gap is from HSE06 made self-consistent with it.", "Coordinates of k are in the reciprocal axes of the conventional cell."], "structure": {"cell": {"a": 5.311, "b": 5.719, "c": 9.277, "beta": 124.66}, "sites": [["Y", "4e", 0.273, 0.0772, 0.7495], ["Zn", "2a", 0, 0, 0], ["Pt", "2d", 0.5, 0, 0.5], ["O", "4e", 0.1281, 0.0485, 0.2529], ["O", "4e", 0.2481, 0.6895, 0.0599], ["O", "4e", 0.3823, 0.1968, 0.0618]], "relaxed_in": "r²SCAN", "starting_structure": "a guess, made by putting other elements into another crystal's structure, and relaxing or resizing it with learned potentials"}, "values": {"band_gap_eV": 3.53, "gap_type": "indirect, but nearly direct", "valence_top_at": "Γ", "conduction_bottom_at": "zone-boundary point k = (0.5, 0.5, −0.5)", "least_direct_gap_eV": 3.56, "least_direct_gap_at": "zone-boundary point k = (0.5, 0.5, −0.5)", "band_gap_with_spin_orbit_eV": 3.49, "gap_type_with_spin_orbit": "direct, or nearly so", "least_direct_gap_with_spin_orbit_eV": 3.49}, "ground_state": {"method": "r²SCAN", "program": "dft", "energy_above_hull_meV_per_atom": 43, "band_gap_eV": 2.25, "band_gap_with_spin_orbit_eV": 2.2, "magnetic_order": "none"}, "run_times": {"this_property": ["HSE06 single point with band energies (20 atoms, 54 k-points, bands at 7 k-points): 16 s on 16 vCPUs (AMD EPYC).", "HSE06 single point (20 atoms, 24 k-points): 16 s on 16 vCPUs (AMD EPYC).", "HSE06+SOC single point (20 atoms, 24 k-points): 81 s on 16 vCPUs (AMD EPYC).", "Together these used 30 vCPU-minutes."]}}